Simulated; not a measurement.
{"formula": "SrLaScO4", "space_group": "Cmc2_1", "property": "Seebeck coefficient against doping and temperature", "of": {"carriers": "electrons"}, "method": {"name": "Boltzmann equation at a constant relaxation time, on HSE06's bands with spin–orbit coupling, as our own script fitted them to its levels and r²SCAN's", "program": "The DFT code and BoltzTraP2 26.3.1", "known_error": "In our only tests with gaps over 1 eV in r²SCAN, on three oxides and TiCoSb, whose gaps reach 2.2 eV, it fell short of all 14 measured coefficients, typically by a third."}, "notes": ["BoltzTraP2 interpolated the bands from 177 k-points that symmetry leaves distinct, and misses further points near the edges by about 2 meV.", "Each mass is that of one parabolic band with as many electrons and the same conductivity or Seebeck coefficient.", "The values without an axis are for grains of all orientations side by side.", "While one sign of carrier conducts, the coefficient depends on how the relaxation time changes with energy, and not on its length. The second set of values has scattering in proportion to the density of states, which in doped crystals missed measurements by more, nearly always falling short, and sometimes had the wrong sign.", "Doping only moves the Fermi level in the static crystal's bands, which is crude at 10²¹ per cm³. Phonon drag and polarons are left out, and whether the crystal can be so doped or so heated isn't calculated.", "The remaining notes are on the crystal's structure and ground state.", "The gap in r²SCAN is typically 20 to 30% too narrow, by our tests."], "caution": "Some of these results are doubtful; see the notes after them.", "values": {"net_doping_per_cm3": [1e+18, 1e+19, 1e+20, 1e+21], "seebeck_coefficient_microvolt_per_K": {"300 K": [-482, -289, -130, -48], "600 K": [-602, -405, -222, -90], "900 K": [-673, -475, -284, -126]}, "seebeck_coefficient_with_scattering_by_density_of_states_microvolt_per_K": {"300 K": [-416, -224, -68, -7], "600 K": [-518, -321, -144, -28], "900 K": [-582, -385, -197, -50]}, "seebeck_coefficient_by_axis_microvolt_per_K": {"a": {"300 K": [-490, -298, -147, -47], "600 K": [-620, -423, -239, -93], "900 K": [-687, -489, -296, -130]}, "b": {"300 K": [-465, -270, -99, -63], "600 K": [-565, -368, -188, -99], "900 K": [-648, -451, -265, -138]}, "c": {"300 K": [-484, -290, -131, -46], "600 K": [-601, -405, -221, -87], "900 K": [-670, -472, -281, -121]}}, "conductivity_over_relaxation_time_1e18_per_ohm_m_s": {"300 K": [0.035, 0.35, 3.3, 30], "600 K": [0.033, 0.33, 3.2, 29], "900 K": [0.03, 0.3, 3.0, 27]}, "conductivity_over_relaxation_time_by_axis_1e18_per_ohm_m_s": {"a": {"300 K": [0.028, 0.28, 2.8, 31], "600 K": [0.029, 0.29, 3.0, 30], "900 K": [0.029, 0.29, 2.9, 28]}, "b": {"300 K": [0.018, 0.18, 1.5, 8.4], "600 K": [0.013, 0.13, 1.2, 8.2], "900 K": [0.011, 0.11, 0.99, 7.9]}, "c": {"300 K": [0.06, 0.59, 5.7, 51], "600 K": [0.056, 0.56, 5.4, 48], "900 K": [0.052, 0.51, 5.1, 44]}}, "fermi_level_above_the_conduction_band_bottom_eV": {"300 K": [-0.08, -0.02, 0.08, 0.29], "600 K": [-0.22, -0.1, 0.04, 0.27], "900 K": [-0.39, -0.21, -0.02, 0.24]}, "conductivity_mass_in_electron_masses": {"300 K": [0.8, 0.81, 0.85, 0.93], "600 K": [0.86, 0.86, 0.88, 0.98], "900 K": [0.93, 0.93, 0.94, 1.1]}, "seebeck_mass_in_electron_masses": {"300 K": [0.92, 0.93, 1.1, 1.6], "600 K": [1.2, 1.2, 1.3, 1.6], "900 K": [1.3, 1.3, 1.4, 1.6]}, "highest_power_factor_over_relaxation_time_1e10_W_per_m_K2_s": {"300 K": 6.9, "600 K": 23, "900 K": 42}, "doping_at_that_power_factor_per_cm3": {"300 K": 1e+21, "600 K": 8e+20, "900 K": 9e+20}, "seebeck_coefficient_at_that_power_factor_microvolt_per_K": {"300 K": -48, "600 K": -98, "900 K": -130}, "with_a_coefficient_of_at_least_100_microvolt_per_K": {"highest_power_factor_over_relaxation_time_1e10_W_per_m_K2_s": {"300 K": 6.5, "600 K": 23}, "doping_at_that_power_factor_per_cm3": {"300 K": 2e+20, "600 K": 8e+20}, "seebeck_coefficient_at_that_power_factor_microvolt_per_K": {"300 K": -100, "600 K": -100}}, "gap_of_these_bands_eV": 5.39}, "structure": {"cell": {"a": 5.686, "b": 12.434, "c": 5.841}, "sites": [["Sr", "4a", 0, 0.1052, 0], ["La", "4a", 0, 0.3916, 0.0285], ["Sc", "4a", 0, 0.2463, 0.5162], ["O", "4a", 0, 0.0832, 0.5735], ["O", "4a", 0, 0.4274, 0.4333], ["O", "8b", 0.2462, 0.2704, 0.7685]], "relaxed_in": "r²SCAN", "starting_structure": "a calculated one from the Materials Project"}, "ground_state": {"method": "r²SCAN", "program": "dft", "energy_above_hull_meV_per_atom": 33, "magnetic_order": "none"}, "notes_on_the_results": {"notes": ["The bands are r²SCAN's, corrected by a fit to HSE06's own levels at 50 k-points. Near the edges the fit misses a point that is left out of it by about 11 meV, on average.", "The bands have a gap of 5.39 eV, against a gap of 4.23 eV in r²SCAN with spin–orbit coupling. HSE06 places f bands only roughly, so these results would be unreliable if the narrow f bands of La lay near a band edge, which this calculation doesn't tell.", "Within 0.3 eV of their bottom, the conduction bands have minima at the zone-boundary point k = (0, 1, 0) (one valley), at Γ (one valley, 0.12 eV higher), at a point near k = (0, 0.47, 0) (2 valleys, in one spin–orbit branch, 0.24 eV higher) and at a point near k = (0, 0.5, 0) (2 valleys, in one spin–orbit branch, 0.27 eV higher). Here k is in the reciprocal axes of the conventional cell. Valleys with a barrier of under 15 meV between them count as one. Where the coupling parts the spins, a valley that is named for a point may lie beside it.", "The highest power factor is sought among the dopings of 10¹⁷ to 10²¹ per cm³ that give the coefficient the carriers' own sign, and leave the Fermi level within 0.5 eV of the gap. At 300 K it is still rising at one of those limits. At 300 and 600 K its coefficient is under 100 μV/K in size, so the carriers' own conduction of heat would leave a poor thermoelectric."]}, "run_times": {"this_property": ["r²SCAN+SOC single point with band energies, 6 runs (14 atoms, 48 k-points): from 15 s (bands at 22 k-points) to 26 s (bands at 75 k-points) on 16 vCPUs, summing to 2.0 min.", "Gaussian-process model of a hybrid's correction to the bands, 4 runs: 1 to 4 s each on 4 vCPUs (Intel Xeon), summing to 9 s.", "HSE06+SOC single point with band energies, 3 runs (14 atoms, 3×3×3 k-mesh, light settings): from 2.1 min to 5.8 min (both of those: bands at 12 k-points) on 16 vCPUs, summing to 13 min.", "BoltzTraP2, band interpolation and Boltzmann transport (14 atoms, 38 bands, 177 irreducible k-points): 11 s on 4 vCPUs (Intel Xeon).", "BoltzTraP2, band interpolation and search for valleys (14 atoms, 38 bands, 177 irreducible k-points): 3 s on 4 vCPUs (Intel Xeon).", "Together these used 4.0 vCPU-hours."]}}